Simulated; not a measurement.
{"formula": "Fe11Si5", "space_group": "Pm-3m", "property": "electric field gradients and quadrupole couplings", "method": {"name": "r²SCAN", "program": "dft", "known_error": "In our tests on 74 crystals, none a known magnet or with a U, 83 quadrupole couplings lay typically 10% from the measured ones, but small ones can be far off, and in four salts with nearly degenerate d orbitals Fe's Mössbauer splittings were mostly 1.6 to 3 times too large."}, "notes": ["The gradients are for atoms at rest. Vzz is the tensor's principal value of largest size. A site's number counts its element's sites in the structure's order.", "The gradients are those of the magnetic state, whose order, uneven filling of the orbitals or slight distortion can give a site a gradient or an asymmetry that the structure's symmetry forbids. Where it makes a site's atoms differ, the largest is given.", "The remaining notes are on the crystal's structure and ground state.", "r²SCAN puts the magnetic metals Cr, Fe and Co too low in energy beside many of their compounds, so one that has been made can seem unstable, most of all where that element is among its competing phases.", "r²SCAN can give a metal moments that are too large, or that the real one lacks, and can choose the wrong order."], "caution": "The crystal's structure or ground state is in some doubt; see the notes after the results.", "values": {"sites": {"Fe1": {"Vzz_1e21_V_per_m2": -0.17, "asymmetry": 0.0, "Vzz_axis": "along ⟨100⟩"}, "Fe2": {"Vzz_1e21_V_per_m2": 0.43, "asymmetry": 0.0, "Vzz_axis": "along ⟨111⟩ (towards a neighbouring Si)"}, "Si1": {"Vzz_1e21_V_per_m2": 0.0}, "Si2": {"Vzz_1e21_V_per_m2": 0.0}, "Si3": {"Vzz_1e21_V_per_m2": 1.78, "asymmetry": 0.0}}}, "structure": {"cell": {"a": 5.536}, "sites": [["Fe", "3c", 0, 0.5, 0.5], ["Fe", "8g", 0.2471, 0.2471, 0.2471], ["Si", "1a", 0, 0, 0], ["Si", "1b", 0.5, 0.5, 0.5], ["Si", "3d", 0.5, 0, 0]], "relaxed_in": "r²SCAN", "starting_structure": "a calculated one from the Materials Project"}, "ground_state": {"method": "r²SCAN", "program": "dft", "energy_above_hull_meV_per_atom": 64, "magnetic_order": "ferromagnetic", "kind_of_order_is_decided_in_this_method": false}, "notes_on_the_results": {"notes": ["By Löwdin's projections, Fe1's d orbitals hold 6.68 electrons, and dxy + dx²−y² − (dxz + dyz)/2 − dz² is −0.01, with z along the axis of Vzz; Fe2's d orbitals hold 7.12 electrons, and dxy + dx²−y² − (dxz + dyz)/2 − dz² is −0.03, with z along the axis of Vzz. These counts move charge from anions to cations, so they compare only between sites with like neighbours, and to about 0.03 electron. A positive imbalance makes Vzz more positive, but uneven p orbitals, which aren't counted, often outweigh it.", "At Si3, a coarser mesh of k-points may change the gradient by up to a quarter, or by 0.04 × 10²¹ V/m² where it is small.", "The remaining notes are on the crystal's structure and ground state.", "The magnetic order is undecided, since the lowest states are too close to rank with confidence."]}, "run_times": {"this_property": ["r²SCAN single point with electric field gradients, 2 runs (16 atoms, spin-polarised): 28 s (9×9×9 k-mesh) and 44 s (1,024 k-points) on 16 vCPUs.", "r²SCAN single point (16 atoms, 686 k-points, spin-polarised): 17 s on 16 vCPUs (AMD EPYC).", "Together these used 24 vCPU-minutes."]}}